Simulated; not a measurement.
{"material": "amorphous Y₀.₆Si₀.₄O₁.₇ on GaN", "family": "amorphous insulators on GaN and silicon carbide", "design": {"channel": "GaN", "host": "Y", "guest": "Si", "share": 0.4, "nitrogen": 0}, "what": "one periodic stack of amorphous Y₀.₆Si₀.₄O₁.₇ and GaN(0001), with two interfaces", "formula": "Ga120Y24H18N120O77Si16", "method": "Quenched from the melt with the learned potential PET-MAD, and partly relaxed in r²SCAN with the channel's inner planes held. The barriers use this stack's line-up, HSE06 edges for the channel, and dielectric-dependent PBE0 edges for the vibrating glass. The channel is two mirrored halves, whose backs are capped with hydrogen and face each other across a gap.", "check_against_measurements": {"summary": "Barriers for holes were compared with 18 photoemission values from three groups, mostly of simple oxides on GaN. A change of insulator within one group's values was 0.63 eV off, against 1.03 eV for predicting no change, but among the metal oxides alone it was hardly better than predicting no change. Barriers for electrons failed the same check (1.6 eV off, no better than no change), and oxynitrides, the interface's own dipole and the other properties are unchecked.", "properties": {"barrier for holes": {"bar": "missed, with an error in a change of 0.63 eV, where 0.5 was allowed and predicting no change gives 1.03", "least_change_taken_as_resolved": "0.65 eV"}}, "failed": {"barrier for electrons": "an error in a change of 1.63 eV, against a bar of 0.50 and 1.60 for predicting no change"}}, "known_limit": "Against 12 measured cases on GaN and SiC, ten of this method's conduction edges were within about 0.8 eV, as often high as low. MgO's was about 3 eV too low, and that of an oxide of Al and Ti 1.5 eV too high. So a change in the barrier for electrons between insulators was no better than predicting none.", "caveats": ["By our own rule, a cell is partly crystallised if its cations' strongest Bragg peak is over half a perfect crystal's. Glassy ones have 0.15 to 0.4 of it, and some lie between.", "The hybrid's gaps of these glasses can miss those of real films by about 2 eV either way. Silica's is 9.9 eV against a measured 8.9 (Afanas'ev and Stesmans, 2000), and MgO's barriers on GaN are 2.3 eV for holes and 0.1 for electrons, against a measured 1.2 and 2.8 (Supardan and colleagues, 2019)."], "quench_ps": 13.8, "partly_crystallised": false, "strongest_bragg_peak_of_the_cations": 0.232, "barriers_ev": {"electrons": 2.406, "holes": 1.348}, "r2scan_gap_at_one_k_point_ev": 2.307, "largest_force_left_ev_angstrom": 0.117, "structure_from_learned_potential": {"lattice_angstrom": [[9.567, 5.524, 0.0], [-9.567, 5.524, 0.0], [0.0, 0.0, 45.5]], "sites_fractional": [["Ga", 0.9997, 0.4994, 0.6208], ["Ga", 0.1619, 0.8296, 0.6169], ["Ga", 0.003, 0.0037, 0.6148], ["Ga", 0.1658, 0.3238, 0.6149], ["Ga", 0.3288, 0.661, 0.6151], ["Ga", 0.333, 0.1642, 0.6155], ["Ga", 0.4963, 0.4956, 0.6163], ["Ga", 0.6669, 0.8352, 0.6169], ["Ga", 0.5003, 0.9976, 0.616], ["Ga", 0.6627, 0.3279, 0.6139], ["Ga", 0.8249, 0.6611, 0.6164], ["Ga", 0.8344, 0.1649, 0.6164], ["N", 0.1614, 0.6633, 0.6029], ["N", 0.3323, 0.996, 0.6032], ["N", 0.1688, 0.1622, 0.6001], ["N", 0.3308, 0.494, 0.602], ["N", 0.4978, 0.8307, 0.6025], ["N", 0.4977, 0.3306, 0.6016], ["N", 0.6615, 0.6648, 0.6024], ["N", 0.8346, 0.0003, 0.6021], ["N", 0.6667, 0.1623, 0.6012], ["N", 0.8329, 0.4977, 0.6039], ["N", 0.9931, 0.8295, 0.603], ["N", 0.0008, 0.3336, 0.6037], ["Ga", 0.1653, 0.6657, 0.56], ["Ga", 0.3332, 0.9992, 0.5598], ["Ga", 0.167, 0.1663, 0.5583], ["Ga", 0.3334, 0.4992, 0.5593], ["Ga", 0.5, 0.8331, 0.5596], ["Ga", 0.4994, 0.3332, 0.559], ["Ga", 0.6659, 0.6666, 0.5596], ["Ga", 0.8333, 0.0002, 0.5594], ["Ga", 0.6668, 0.1656, 0.5589], ["Ga", 0.8346, 0.5002, 0.5601], ["Ga", 0.999, 0.8328, 0.5598], ["Ga", 1.0, 0.334, 0.5603], ["N", 0.0, 0.5, 0.5455], ["N", 0.1667, 0.8333, 0.5455], ["N", 0.0, 0.0, 0.5455], ["N", 0.1667, 0.3333, 0.5455], ["N", 0.3333, 0.6667, 0.5455], ["N", 0.3333, 0.1667, 0.5455], ["N", 0.5, 0.5, 0.5455], ["N", 0.6667, 0.8333, 0.5455], ["N", 0.5, 0.0, 0.5455], ["N", 0.6667, 0.3333, 0.5455], ["N", 0.8333, 0.6667, 0.5455], ["N", 0.8333, 0.1667, 0.5455], ["Ga", 0.0, 0.5, 0.5025], ["Ga", 0.1667, 0.8333, 0.5025], ["Ga", 0.0, 0.0, 0.5025], ["Ga", 0.1667, 0.3333, 0.5025], ["Ga", 0.3333, 0.6667, 0.5025], ["Ga", 0.3333, 0.1667, 0.5025], ["Ga", 0.5, 0.5, 0.5025], ["Ga", 0.6667, 0.8333, 0.5025], ["Ga", 0.5, 0.0, 0.5025], ["Ga", 0.6667, 0.3333, 0.5025], ["Ga", 0.8333, 0.6667, 0.5025], ["Ga", 0.8333, 0.1667, 0.5025], ["N", 0.1667, 0.6667, 0.4884], ["N", 0.3333, 1.0, 0.4884], ["N", 0.1667, 0.1667, 0.4884], ["N", 0.3333, 0.5, 0.4884], ["N", 0.5, 0.8333, 0.4884], ["N", 0.5, 0.3333, 0.4884], ["N", 0.6667, 0.6667, 0.4884], ["N", 0.8333, 1.0, 0.4884], ["N", 0.6667, 0.1667, 0.4884], ["N", 0.8333, 0.5, 0.4884], ["N", 0.0, 0.8333, 0.4884], ["N", 1.0, 0.3333, 0.4884], ["Ga", 0.1667, 0.6667, 0.4454], ["Ga", 0.3333, 1.0, 0.4454], ["Ga", 0.1667, 0.1667, 0.4454], ["Ga", 0.3333, 0.5, 0.4454], ["Ga", 0.5, 0.8333, 0.4454], ["Ga", 0.5, 0.3333, 0.4454], ["Ga", 0.6667, 0.6667, 0.4454], ["Ga", 0.8333, 1.0, 0.4454], ["Ga", 0.6667, 0.1667, 0.4454], ["Ga", 0.8333, 0.5, 0.4454], ["Ga", 0.0, 0.8333, 0.4454], ["Ga", 1.0, 0.3333, 0.4454], ["N", 0.0, 0.5, 0.4313], ["N", 0.1667, 0.8333, 0.4313], ["N", 0.0, 0.0, 0.4313], ["N", 0.1667, 0.3333, 0.4313], ["N", 0.3333, 0.6667, 0.4313], ["N", 0.3333, 0.1667, 0.4313], ["N", 0.5, 0.5, 0.4313], ["N", 0.6667, 0.8333, 0.4313], ["N", 0.5, 0.0, 0.4313], ["N", 0.6667, 0.3333, 0.4313], ["N", 0.8333, 0.6667, 0.4313], ["N", 0.8333, 0.1667, 0.4313], ["Ga", 0.0, 0.5, 0.3883], ["Ga", 0.1667, 0.8333, 0.3883], ["Ga", 0.0, 0.0, 0.3883], ["Ga", 0.1667, 0.3333, 0.3883], ["Ga", 0.3333, 0.6667, 0.3883], ["Ga", 0.3333, 0.1667, 0.3883], ["Ga", 0.5, 0.5, 0.3883], ["Ga", 0.6667, 0.8333, 0.3883], ["Ga", 0.5, 0.0, 0.3883], ["Ga", 0.6667, 0.3333, 0.3883], ["Ga", 0.8333, 0.6667, 0.3883], ["Ga", 0.8333, 0.1667, 0.3883], ["N", 0.1667, 0.6667, 0.3743], ["N", 0.3333, 1.0, 0.3743], ["N", 0.1667, 0.1667, 0.3743], ["N", 0.3333, 0.5, 0.3743], ["N", 0.5, 0.8333, 0.3743], ["N", 0.5, 0.3333, 0.3743], ["N", 0.6667, 0.6667, 0.3743], ["N", 0.8333, 1.0, 0.3743], ["N", 0.6667, 0.1667, 0.3743], ["N", 0.8333, 0.5, 0.3743], ["N", 0.0, 0.8333, 0.3743], ["N", 1.0, 0.3333, 0.3743], ["H", 0.3333, 1.0, 0.3518], ["H", 0.1667, 0.1667, 0.3518], ["H", 0.3333, 0.5, 0.3518], ["H", 0.5, 0.8333, 0.3518], ["H", 0.6667, 0.6667, 0.3518], ["H", 0.6667, 0.1667, 0.3518], ["H", 0.8333, 0.5, 0.3518], ["H", 0.0, 0.8333, 0.3518], ["H", 1.0, 0.3333, 0.3518], ["Ga", 0.9992, 0.4992, 0.9973], ["Ga", 0.1669, 0.838, 0.9989], ["Ga", 0.997, 0.9985, 0.0019], ["Ga", 0.1599, 0.3306, 0.0027], ["Ga", 0.3342, 0.6637, 0.9995], ["Ga", 0.3277, 0.1687, 0.999], ["Ga", 0.4995, 0.4971, 0.0016], ["Ga", 0.6643, 0.8327, 0.0007], ["Ga", 0.492, 0.9976, 0.9974], ["Ga", 0.6665, 0.3384, 0.0004], ["Ga", 0.8389, 0.67, 0.9974], ["Ga", 0.8297, 0.1637, 0.0031], ["N", 0.1664, 0.6669, 0.0121], ["N", 0.3325, 0.0052, 0.0138], ["N", 0.1627, 0.1648, 0.0152], ["N", 0.3323, 0.4964, 0.0148], ["N", 0.4983, 0.8341, 0.0133], ["N", 0.4983, 0.3308, 0.0143], ["N", 0.6691, 0.6674, 0.013], ["N", 0.8279, 0.9968, 0.016], ["N", 0.6607, 0.1665, 0.0126], ["N", 0.8353, 0.5026, 0.0131], ["N", 0.9995, 0.8327, 0.0141], ["N", 0.9945, 0.3335, 0.0149], ["Ga", 0.1664, 0.6667, 0.0559], ["Ga", 0.3334, 0.001, 0.0565], ["Ga", 0.1668, 0.1662, 0.0575], ["Ga", 0.3336, 0.4999, 0.0575], ["Ga", 0.4998, 0.8339, 0.0566], ["Ga", 0.4994, 0.3323, 0.0572], ["Ga", 0.6682, 0.6673, 0.0566], ["Ga", 0.8327, 0.9992, 0.0581], ["Ga", 0.6646, 0.1662, 0.0565], ["Ga", 0.8344, 0.501, 0.0563], ["Ga", 0.0001, 0.8326, 0.0568], ["Ga", 0.9994, 0.3342, 0.0575], ["N", 0.0, 0.5, 0.0711], ["N", 0.1667, 0.8333, 0.0711], ["N", 0.0, 0.0, 0.0711], ["N", 0.1667, 0.3333, 0.0711], ["N", 0.3333, 0.6667, 0.0711], ["N", 0.3333, 0.1667, 0.0711], ["N", 0.5, 0.5, 0.0711], ["N", 0.6667, 0.8333, 0.0711], ["N", 0.5, 0.0, 0.0711], ["N", 0.6667, 0.3333, 0.0711], ["N", 0.8333, 0.6667, 0.0711], ["N", 0.8333, 0.1667, 0.0711], ["Ga", 0.0, 0.5, 0.1142], ["Ga", 0.1667, 0.8333, 0.1142], ["Ga", 0.0, 0.0, 0.1142], ["Ga", 0.1667, 0.3333, 0.1142], ["Ga", 0.3333, 0.6667, 0.1142], ["Ga", 0.3333, 0.1667, 0.1142], ["Ga", 0.5, 0.5, 0.1142], ["Ga", 0.6667, 0.8333, 0.1142], ["Ga", 0.5, 0.0, 0.1142], ["Ga", 0.6667, 0.3333, 0.1142], ["Ga", 0.8333, 0.6667, 0.1142], ["Ga", 0.8333, 0.1667, 0.1142], ["N", 0.1667, 0.6667, 0.1282], ["N", 0.3333, 1.0, 0.1282], ["N", 0.1667, 0.1667, 0.1282], ["N", 0.3333, 0.5, 0.1282], ["N", 0.5, 0.8333, 0.1282], ["N", 0.5, 0.3333, 0.1282], ["N", 0.6667, 0.6667, 0.1282], ["N", 0.8333, 1.0, 0.1282], ["N", 0.6667, 0.1667, 0.1282], ["N", 0.8333, 0.5, 0.1282], ["N", 0.0, 0.8333, 0.1282], ["N", 1.0, 0.3333, 0.1282], ["Ga", 0.1667, 0.6667, 0.1712], ["Ga", 0.3333, 1.0, 0.1712], ["Ga", 0.1667, 0.1667, 0.1712], ["Ga", 0.3333, 0.5, 0.1712], ["Ga", 0.5, 0.8333, 0.1712], ["Ga", 0.5, 0.3333, 0.1712], ["Ga", 0.6667, 0.6667, 0.1712], ["Ga", 0.8333, 1.0, 0.1712], ["Ga", 0.6667, 0.1667, 0.1712], ["Ga", 0.8333, 0.5, 0.1712], ["Ga", 0.0, 0.8333, 0.1712], ["Ga", 1.0, 0.3333, 0.1712], ["N", 0.0, 0.5, 0.1853], ["N", 0.1667, 0.8333, 0.1853], ["N", 0.0, 0.0, 0.1853], ["N", 0.1667, 0.3333, 0.1853], ["N", 0.3333, 0.6667, 0.1853], ["N", 0.3333, 0.1667, 0.1853], ["N", 0.5, 0.5, 0.1853], ["N", 0.6667, 0.8333, 0.1853], ["N", 0.5, 0.0, 0.1853], ["N", 0.6667, 0.3333, 0.1853], ["N", 0.8333, 0.6667, 0.1853], ["N", 0.8333, 0.1667, 0.1853], ["Ga", 0.0, 0.5, 0.2283], ["Ga", 0.1667, 0.8333, 0.2283], ["Ga", 0.0, 0.0, 0.2283], ["Ga", 0.1667, 0.3333, 0.2283], ["Ga", 0.3333, 0.6667, 0.2283], ["Ga", 0.3333, 0.1667, 0.2283], ["Ga", 0.5, 0.5, 0.2283], ["Ga", 0.6667, 0.8333, 0.2283], ["Ga", 0.5, 0.0, 0.2283], ["Ga", 0.6667, 0.3333, 0.2283], ["Ga", 0.8333, 0.6667, 0.2283], ["Ga", 0.8333, 0.1667, 0.2283], ["N", 0.1667, 0.6667, 0.2424], ["N", 0.3333, 1.0, 0.2424], ["N", 0.1667, 0.1667, 0.2424], ["N", 0.3333, 0.5, 0.2424], ["N", 0.5, 0.8333, 0.2424], ["N", 0.5, 0.3333, 0.2424], ["N", 0.6667, 0.6667, 0.2424], ["N", 0.8333, 1.0, 0.2424], ["N", 0.6667, 0.1667, 0.2424], ["N", 0.8333, 0.5, 0.2424], ["N", 0.0, 0.8333, 0.2424], ["N", 1.0, 0.3333, 0.2424], ["H", 0.3333, 1.0, 0.2648], ["H", 0.1667, 0.1667, 0.2648], ["H", 0.3333, 0.5, 0.2648], ["H", 0.5, 0.8333, 0.2648], ["H", 0.6667, 0.6667, 0.2648], ["H", 0.6667, 0.1667, 0.2648], ["H", 0.8333, 0.5, 0.2648], ["H", 0.0, 0.8333, 0.2648], ["H", 1.0, 0.3333, 0.2648], ["Si", 0.3121, 0.9101, 0.9389], ["Y", 0.2878, 0.2511, 0.7547], ["O", 0.3555, 0.6365, 0.9607], ["Y", 0.8653, 0.858, 0.6805], ["O", 0.997, 0.7528, 0.7069], ["O", 0.8273, 0.0914, 0.7689], ["O", 0.9885, 0.2534, 0.807], ["O", 0.4426, 0.4315, 0.868], ["Y", 0.1754, 0.4581, 0.6808], ["Y", 0.0097, 0.3377, 0.8521], ["O", 0.3254, 0.6447, 0.6546], ["O", 0.2576, 0.2644, 0.7031], ["O", 0.8906, 0.9707, 0.8137], ["O", 0.6354, 0.2822, 0.6534], ["O", 0.227, 0.0433, 0.8536], ["O", 0.8102, 0.1676, 0.6571], ["Si", 0.8273, 0.9972, 0.95], ["O", 0.0244, 0.039, 0.6555], ["O", 0.5045, 0.4746, 0.6569], ["O", 0.637, 0.5005, 0.8106], ["Si", 0.5598, 0.3759, 0.7862], ["O", 0.514, 0.0383, 0.7875], ["O", 0.8525, 0.0341, 0.9152], ["Y", 0.5103, 0.6536, 0.9314], ["Y", 0.8155, 0.2957, 0.9335], ["O", 0.5484, 0.2434, 0.8529], ["O", 0.409, 0.2443, 0.7954], ["O", 0.6898, 0.201, 0.8969], ["O", 0.2961, 0.7425, 0.7667], ["O", 0.9265, 0.83, 0.9056], ["Y", 0.7229, 0.1737, 0.797], ["O", 0.8829, 0.9569, 0.7206], ["Y", 0.3004, 0.8196, 0.8761], ["O", 0.3153, 0.1591, 0.6562], ["Y", 0.8686, 0.5552, 0.7914], ["Si", 0.6689, 0.1649, 0.6672], ["O", 0.5385, 0.3345, 0.911], ["O", 0.1375, 0.3187, 0.9624], ["O", 0.175, 0.8857, 0.7821], ["O", 0.6238, 0.6752, 0.6989], ["O", 0.2839, 0.4581, 0.7679], ["Si", 0.1792, 0.1537, 0.6739], ["O", 0.7594, 0.1909, 0.8433], ["O", 0.9955, 0.4722, 0.9571], ["O", 0.8065, 0.128, 0.9623], ["O", 0.0778, 0.7602, 0.8637], ["Y", 0.664, 0.4845, 0.8632], ["O", 0.4585, 0.9771, 0.9576], ["Si", 0.9871, 0.5977, 0.8724], ["O", 0.5468, 0.7206, 0.7795], ["Y", 0.7105, 0.7468, 0.8103], ["O", 0.6812, 0.3698, 0.9583], ["O", 0.6605, 0.46, 0.6991], ["O", 0.0037, 0.3594, 0.7153], ["O", 0.508, 0.6605, 0.8382], ["Y", 0.3542, 0.6237, 0.8044], ["O", 0.4966, 0.9977, 0.8585], ["O", 0.3242, 0.4234, 0.9232], ["Y", 0.3451, 0.1927, 0.8884], ["Y", 0.1762, 0.5261, 0.928], ["Y", 0.4719, 0.2511, 0.6942], ["O", 0.0016, 0.3052, 0.9057], ["O", 0.2475, 0.4753, 0.8435], ["Y", 0.3766, 0.0568, 0.8211], ["O", 0.1833, 0.8811, 0.9601], ["O", 0.6835, 0.8491, 0.9577], ["O", 0.6808, 0.8524, 0.6567], ["O", 0.3192, 0.6013, 0.7146], ["O", 0.7846, 0.646, 0.6577], ["O", 0.0875, 0.5987, 0.7971], ["O", 0.5301, 0.0131, 0.6581], ["O", 0.9627, 0.0008, 0.963], ["O", 0.1727, 0.2921, 0.6548], ["Si", 0.6386, 0.5644, 0.6776], ["O", 0.0745, 0.1032, 0.771], ["Si", 0.396, 0.5465, 0.8619], ["O", 0.8733, 0.6766, 0.9575], ["O", 0.9363, 0.528, 0.7473], ["Si", 0.6259, 0.1549, 0.8649], ["Si", 0.1489, 0.8588, 0.6902], ["O", 0.0077, 0.1337, 0.8674], ["Y", 0.9902, 0.9068, 0.8606], ["O", 0.0034, 0.4936, 0.6614], ["Si", 0.0004, 0.1569, 0.9019], ["Y", 0.8118, 0.1054, 0.7219], ["Y", 0.421, 0.9596, 0.744], ["Si", 0.6021, 0.4346, 0.9385], ["O", 0.1014, 0.5518, 0.8805], ["O", 0.8894, 0.572, 0.9025], ["O", 0.3273, 0.001, 0.909], ["Y", 0.0015, 0.8851, 0.7493], ["O", 0.1436, 0.1673, 0.9163], ["O", 0.6864, 0.2124, 0.7017], ["O", 0.3967, 0.6437, 0.8895], ["O", 0.321, 0.2192, 0.9598], ["O", 0.6876, 0.3405, 0.7811], ["Y", 0.1333, 0.5184, 0.7496], ["Si", 0.8614, 0.6869, 0.9226], ["Y", 0.8738, 0.4748, 0.7024], ["O", 0.284, 0.8588, 0.7037], ["O", 0.6846, 0.5894, 0.9179], ["Y", 0.4834, 0.8013, 0.6833], ["O", 0.8032, 0.7057, 0.8486], ["O", 0.5341, 0.4992, 0.9612], ["Y", 0.492, 0.6047, 0.7411], ["O", 0.395, 0.1416, 0.7343], ["O", 0.1274, 0.8245, 0.6557], ["O", 0.5864, 0.9393, 0.7211], ["O", 0.8478, 0.7277, 0.7758], ["O", 0.1454, 0.0064, 0.6967], ["Si", 0.2378, 0.2835, 0.9429], ["O", 0.2713, 0.7607, 0.9225], ["Si", 0.2053, 0.7641, 0.793], ["O", 0.2988, 0.8057, 0.8228], ["O", 0.882, 0.4895, 0.8474], ["O", 0.5211, 0.4304, 0.7559], ["Si", 0.9536, 0.1054, 0.7918]]}, "structure_after_r2scan": {"lattice_angstrom": [[9.567, 5.524, 0.0], [-9.567, 5.524, 0.0], [0.0, 0.0, 45.5]], "sites_fractional": [["Ga", 0.0014, 0.5001, 0.621], ["Ga", 0.1628, 0.8305, 0.6175], ["Ga", 0.0044, 0.0051, 0.615], ["Ga", 0.1674, 0.3249, 0.615], ["Ga", 0.3308, 0.6627, 0.6156], ["Ga", 0.3344, 0.165, 0.6156], ["Ga", 0.4979, 0.4966, 0.6167], ["Ga", 0.6694, 0.836, 0.6171], ["Ga", 0.502, 0.9987, 0.6164], ["Ga", 0.6641, 0.3288, 0.6143], ["Ga", 0.8265, 0.6619, 0.6167], ["Ga", 0.8357, 0.1659, 0.6164], ["N", 0.1632, 0.6648, 0.6032], ["N", 0.3335, 0.9965, 0.6035], ["N", 0.1703, 0.1633, 0.6002], ["N", 0.3325, 0.4952, 0.6022], ["N", 0.5001, 0.8322, 0.6028], ["N", 0.4993, 0.3318, 0.6018], ["N", 0.663, 0.6652, 0.6026], ["N", 0.8362, 0.0016, 0.6021], ["N", 0.6677, 0.1634, 0.6013], ["N", 0.8342, 0.4985, 0.6041], ["N", 0.9944, 0.8306, 0.6033], ["N", 0.0023, 0.3343, 0.6037], ["Ga", 0.1654, 0.666, 0.5603], ["Ga", 0.3334, 0.9992, 0.56], ["Ga", 0.1672, 0.1664, 0.5584], ["Ga", 0.3336, 0.4994, 0.5595], ["Ga", 0.5003, 0.8334, 0.5598], ["Ga", 0.4996, 0.3334, 0.5592], ["Ga", 0.6661, 0.6666, 0.5598], ["Ga", 0.8335, 0.0004, 0.5595], ["Ga", 0.6668, 0.1657, 0.5591], ["Ga", 0.8347, 0.5003, 0.5603], ["Ga", 0.9991, 0.8329, 0.56], ["Ga", 0.0002, 0.3342, 0.5603], ["N", 0.0, 0.5, 0.5455], ["N", 0.1667, 0.8333, 0.5455], ["N", 0.0, 0.0, 0.5455], ["N", 0.1667, 0.3333, 0.5455], ["N", 0.3333, 0.6667, 0.5455], ["N", 0.3333, 0.1667, 0.5455], ["N", 0.5, 0.5, 0.5455], ["N", 0.6667, 0.8333, 0.5455], ["N", 0.5, 0.0, 0.5455], ["N", 0.6667, 0.3333, 0.5455], ["N", 0.8333, 0.6667, 0.5455], ["N", 0.8333, 0.1667, 0.5455], ["Ga", 0.0, 0.5, 0.5025], ["Ga", 0.1667, 0.8333, 0.5025], ["Ga", 0.0, 0.0, 0.5025], ["Ga", 0.1667, 0.3333, 0.5025], ["Ga", 0.3333, 0.6667, 0.5025], ["Ga", 0.3333, 0.1667, 0.5025], ["Ga", 0.5, 0.5, 0.5025], ["Ga", 0.6667, 0.8333, 0.5025], ["Ga", 0.5, 0.0, 0.5025], ["Ga", 0.6667, 0.3333, 0.5025], ["Ga", 0.8333, 0.6667, 0.5025], ["Ga", 0.8333, 0.1667, 0.5025], ["N", 0.1667, 0.6667, 0.4884], ["N", 0.3333, 1.0, 0.4884], ["N", 0.1667, 0.1667, 0.4884], ["N", 0.3333, 0.5, 0.4884], ["N", 0.5, 0.8333, 0.4884], ["N", 0.5, 0.3333, 0.4884], ["N", 0.6667, 0.6667, 0.4884], ["N", 0.8333, 1.0, 0.4884], ["N", 0.6667, 0.1667, 0.4884], ["N", 0.8333, 0.5, 0.4884], ["N", 0.0, 0.8333, 0.4884], ["N", 1.0, 0.3333, 0.4884], ["Ga", 0.1667, 0.6667, 0.4454], ["Ga", 0.3333, 1.0, 0.4454], ["Ga", 0.1667, 0.1667, 0.4454], ["Ga", 0.3333, 0.5, 0.4454], ["Ga", 0.5, 0.8333, 0.4454], ["Ga", 0.5, 0.3333, 0.4454], ["Ga", 0.6667, 0.6667, 0.4454], ["Ga", 0.8333, 1.0, 0.4454], ["Ga", 0.6667, 0.1667, 0.4454], ["Ga", 0.8333, 0.5, 0.4454], ["Ga", 0.0, 0.8333, 0.4454], ["Ga", 1.0, 0.3333, 0.4454], ["N", 0.0, 0.5, 0.4313], ["N", 0.1667, 0.8333, 0.4313], ["N", 0.0, 0.0, 0.4313], ["N", 0.1667, 0.3333, 0.4313], ["N", 0.3333, 0.6667, 0.4313], ["N", 0.3333, 0.1667, 0.4313], ["N", 0.5, 0.5, 0.4313], ["N", 0.6667, 0.8333, 0.4313], ["N", 0.5, 0.0, 0.4313], ["N", 0.6667, 0.3333, 0.4313], ["N", 0.8333, 0.6667, 0.4313], ["N", 0.8333, 0.1667, 0.4313], ["Ga", 0.0, 0.5, 0.3883], ["Ga", 0.1667, 0.8333, 0.3883], ["Ga", 0.0, 0.0, 0.3883], ["Ga", 0.1667, 0.3333, 0.3883], ["Ga", 0.3333, 0.6667, 0.3883], ["Ga", 0.3333, 0.1667, 0.3883], ["Ga", 0.5, 0.5, 0.3883], ["Ga", 0.6667, 0.8333, 0.3883], ["Ga", 0.5, 0.0, 0.3883], ["Ga", 0.6667, 0.3333, 0.3883], ["Ga", 0.8333, 0.6667, 0.3883], ["Ga", 0.8333, 0.1667, 0.3883], ["N", 0.1667, 0.6667, 0.3743], ["N", 0.3333, 1.0, 0.3743], ["N", 0.1667, 0.1667, 0.3743], ["N", 0.3333, 0.5, 0.3743], ["N", 0.5, 0.8333, 0.3743], ["N", 0.5, 0.3333, 0.3743], ["N", 0.6667, 0.6667, 0.3743], ["N", 0.8333, 1.0, 0.3743], ["N", 0.6667, 0.1667, 0.3743], ["N", 0.8333, 0.5, 0.3743], ["N", 0.0, 0.8333, 0.3743], ["N", 1.0, 0.3333, 0.3743], ["H", 0.3333, 1.0, 0.3518], ["H", 0.1667, 0.1667, 0.3518], ["H", 0.3333, 0.5, 0.3518], ["H", 0.5, 0.8333, 0.3518], ["H", 0.6667, 0.6667, 0.3518], ["H", 0.6667, 0.1667, 0.3518], ["H", 0.8333, 0.5, 0.3518], ["H", 0.0, 0.8333, 0.3518], ["H", 1.0, 0.3333, 0.3518], ["Ga", 0.002, 0.502, 0.997], ["Ga", 0.1688, 0.8401, 0.9992], ["Ga", 0.9985, 0.0006, 0.0021], ["Ga", 0.1617, 0.3326, 0.0027], ["Ga", 0.3358, 0.6658, 0.9992], ["Ga", 0.3295, 0.1707, 0.9995], ["Ga", 0.5016, 0.4993, 0.0018], ["Ga", 0.6664, 0.8352, 0.0007], ["Ga", 0.4936, 0.9991, 0.9979], ["Ga", 0.6683, 0.3405, 0.0004], ["Ga", 0.8409, 0.6716, 0.9976], ["Ga", 0.8316, 0.166, 0.003], ["N", 0.1686, 0.6692, 0.0122], ["N", 0.3346, 0.0074, 0.0142], ["N", 0.1642, 0.1666, 0.0154], ["N", 0.3344, 0.4988, 0.0147], ["N", 0.5001, 0.8356, 0.0135], ["N", 0.5005, 0.3331, 0.0145], ["N", 0.6713, 0.6698, 0.0131], ["N", 0.8295, 0.9993, 0.0161], ["N", 0.6626, 0.1686, 0.0126], ["N", 0.8375, 0.5046, 0.0132], ["N", 0.001, 0.8347, 0.0142], ["N", 0.9963, 0.3357, 0.0149], ["Ga", 0.1666, 0.6668, 0.0558], ["Ga", 0.3336, 0.0012, 0.0566], ["Ga", 0.1668, 0.1664, 0.0576], ["Ga", 0.3338, 0.5003, 0.0573], ["Ga", 0.4999, 0.8339, 0.0565], ["Ga", 0.4997, 0.3325, 0.0572], ["Ga", 0.6685, 0.6677, 0.0566], ["Ga", 0.8328, 0.9995, 0.0581], ["Ga", 0.6648, 0.1665, 0.0565], ["Ga", 0.8349, 0.5013, 0.0563], ["Ga", 0.0002, 0.8329, 0.0568], ["Ga", 0.9995, 0.3345, 0.0574], ["N", 0.0, 0.5, 0.0711], ["N", 0.1667, 0.8333, 0.0711], ["N", 0.0, 0.0, 0.0711], ["N", 0.1667, 0.3333, 0.0711], ["N", 0.3333, 0.6667, 0.0711], ["N", 0.3333, 0.1667, 0.0711], ["N", 0.5, 0.5, 0.0711], ["N", 0.6667, 0.8333, 0.0711], ["N", 0.5, 0.0, 0.0711], ["N", 0.6667, 0.3333, 0.0711], ["N", 0.8333, 0.6667, 0.0711], ["N", 0.8333, 0.1667, 0.0711], ["Ga", 0.0, 0.5, 0.1142], ["Ga", 0.1667, 0.8333, 0.1142], ["Ga", 0.0, 0.0, 0.1142], ["Ga", 0.1667, 0.3333, 0.1142], ["Ga", 0.3333, 0.6667, 0.1142], ["Ga", 0.3333, 0.1667, 0.1142], ["Ga", 0.5, 0.5, 0.1142], ["Ga", 0.6667, 0.8333, 0.1142], ["Ga", 0.5, 0.0, 0.1142], ["Ga", 0.6667, 0.3333, 0.1142], ["Ga", 0.8333, 0.6667, 0.1142], ["Ga", 0.8333, 0.1667, 0.1142], ["N", 0.1667, 0.6667, 0.1282], ["N", 0.3333, 1.0, 0.1282], ["N", 0.1667, 0.1667, 0.1282], ["N", 0.3333, 0.5, 0.1282], ["N", 0.5, 0.8333, 0.1282], ["N", 0.5, 0.3333, 0.1282], ["N", 0.6667, 0.6667, 0.1282], ["N", 0.8333, 1.0, 0.1282], ["N", 0.6667, 0.1667, 0.1282], ["N", 0.8333, 0.5, 0.1282], ["N", 0.0, 0.8333, 0.1282], ["N", 1.0, 0.3333, 0.1282], ["Ga", 0.1667, 0.6667, 0.1712], ["Ga", 0.3333, 1.0, 0.1712], ["Ga", 0.1667, 0.1667, 0.1712], ["Ga", 0.3333, 0.5, 0.1712], ["Ga", 0.5, 0.8333, 0.1712], ["Ga", 0.5, 0.3333, 0.1712], ["Ga", 0.6667, 0.6667, 0.1712], ["Ga", 0.8333, 1.0, 0.1712], ["Ga", 0.6667, 0.1667, 0.1712], ["Ga", 0.8333, 0.5, 0.1712], ["Ga", 0.0, 0.8333, 0.1712], ["Ga", 1.0, 0.3333, 0.1712], ["N", 0.0, 0.5, 0.1853], ["N", 0.1667, 0.8333, 0.1853], ["N", 0.0, 0.0, 0.1853], ["N", 0.1667, 0.3333, 0.1853], ["N", 0.3333, 0.6667, 0.1853], ["N", 0.3333, 0.1667, 0.1853], ["N", 0.5, 0.5, 0.1853], ["N", 0.6667, 0.8333, 0.1853], ["N", 0.5, 0.0, 0.1853], ["N", 0.6667, 0.3333, 0.1853], ["N", 0.8333, 0.6667, 0.1853], ["N", 0.8333, 0.1667, 0.1853], ["Ga", 0.0, 0.5, 0.2283], ["Ga", 0.1667, 0.8333, 0.2283], ["Ga", 0.0, 0.0, 0.2283], ["Ga", 0.1667, 0.3333, 0.2283], ["Ga", 0.3333, 0.6667, 0.2283], ["Ga", 0.3333, 0.1667, 0.2283], ["Ga", 0.5, 0.5, 0.2283], ["Ga", 0.6667, 0.8333, 0.2283], ["Ga", 0.5, 0.0, 0.2283], ["Ga", 0.6667, 0.3333, 0.2283], ["Ga", 0.8333, 0.6667, 0.2283], ["Ga", 0.8333, 0.1667, 0.2283], ["N", 0.1667, 0.6667, 0.2424], ["N", 0.3333, 1.0, 0.2424], ["N", 0.1667, 0.1667, 0.2424], ["N", 0.3333, 0.5, 0.2424], ["N", 0.5, 0.8333, 0.2424], ["N", 0.5, 0.3333, 0.2424], ["N", 0.6667, 0.6667, 0.2424], ["N", 0.8333, 1.0, 0.2424], ["N", 0.6667, 0.1667, 0.2424], ["N", 0.8333, 0.5, 0.2424], ["N", 0.0, 0.8333, 0.2424], ["N", 1.0, 0.3333, 0.2424], ["H", 0.3333, 1.0, 0.2648], ["H", 0.1667, 0.1667, 0.2648], ["H", 0.3333, 0.5, 0.2648], ["H", 0.5, 0.8333, 0.2648], ["H", 0.6667, 0.6667, 0.2648], ["H", 0.6667, 0.1667, 0.2648], ["H", 0.8333, 0.5, 0.2648], ["H", 0.0, 0.8333, 0.2648], ["H", 1.0, 0.3333, 0.2648], ["Si", 0.3162, 0.9151, 0.9392], ["Y", 0.293, 0.2595, 0.7548], ["O", 0.3573, 0.6431, 0.9603], ["Y", 0.8739, 0.8605, 0.6812], ["O", 0.0013, 0.7596, 0.7079], ["O", 0.834, 0.0957, 0.769], ["O", 0.994, 0.2576, 0.8072], ["O", 0.441, 0.4309, 0.868], ["Y", 0.1812, 0.4617, 0.6812], ["Y", 0.0147, 0.3398, 0.8524], ["O", 0.3306, 0.6486, 0.655], ["O", 0.2615, 0.269, 0.703], ["O", 0.8972, 0.9764, 0.814], ["O", 0.6398, 0.2848, 0.654], ["O", 0.2389, 0.0324, 0.8559], ["O", 0.8136, 0.1698, 0.657], ["Si", 0.8307, 0.0012, 0.95], ["O", 0.0278, 0.0423, 0.6556], ["O", 0.5087, 0.4783, 0.6574], ["O", 0.6409, 0.5091, 0.8109], ["Si", 0.5634, 0.3837, 0.7867], ["O", 0.5219, 0.0453, 0.7873], ["O", 0.8573, 0.0352, 0.915], ["Y", 0.5136, 0.6573, 0.9315], ["Y", 0.8217, 0.3031, 0.9332], ["O", 0.554, 0.2506, 0.8532], ["O", 0.412, 0.2529, 0.7959], ["O", 0.6961, 0.2051, 0.8969], ["O", 0.3022, 0.7511, 0.7668], ["O", 0.9376, 0.836, 0.9065], ["Y", 0.7305, 0.1803, 0.7969], ["O", 0.8886, 0.96, 0.7211], ["Y", 0.2954, 0.8499, 0.8755], ["O", 0.319, 0.1628, 0.6562], ["Y", 0.8732, 0.5593, 0.7917], ["Si", 0.6726, 0.1665, 0.6675], ["O", 0.5469, 0.3436, 0.911], ["O", 0.1401, 0.3208, 0.9628], ["O", 0.18, 0.8936, 0.7822], ["O", 0.629, 0.6775, 0.6995], ["O", 0.2896, 0.4666, 0.7684], ["Si", 0.1829, 0.1577, 0.6738], ["O", 0.7657, 0.1972, 0.8432], ["O", 0.0027, 0.4785, 0.9568], ["O", 0.8109, 0.1331, 0.962], ["O", 0.0708, 0.758, 0.8625], ["Y", 0.6649, 0.4916, 0.8629], ["O", 0.4615, 0.9773, 0.9582], ["Si", 0.9832, 0.5967, 0.8719], ["O", 0.5505, 0.7274, 0.7805], ["Y", 0.7137, 0.7534, 0.8111], ["O", 0.6848, 0.3737, 0.9586], ["O", 0.6643, 0.4618, 0.6995], ["O", 0.0098, 0.363, 0.7156], ["O", 0.5101, 0.6637, 0.8392], ["Y", 0.3574, 0.631, 0.8055], ["O", 0.5031, 0.0061, 0.8583], ["O", 0.3288, 0.4246, 0.9239], ["Y", 0.352, 0.2019, 0.8886], ["Y", 0.1826, 0.5336, 0.9265], ["Y", 0.4742, 0.2548, 0.6943], ["O", 0.0072, 0.3063, 0.9062], ["O", 0.2491, 0.4795, 0.8439], ["Y", 0.3866, 0.0661, 0.8205], ["O", 0.1872, 0.8836, 0.9606], ["O", 0.6869, 0.8535, 0.958], ["O", 0.6875, 0.8542, 0.6569], ["O", 0.3247, 0.6069, 0.7149], ["O", 0.789, 0.6484, 0.6581], ["O", 0.0937, 0.6066, 0.7972], ["O", 0.5338, 0.0148, 0.6584], ["O", 0.9652, 0.0046, 0.9633], ["O", 0.1758, 0.2952, 0.6549], ["Si", 0.6436, 0.5672, 0.678], ["O", 0.0814, 0.1091, 0.7714], ["Si", 0.3968, 0.5484, 0.8624], ["O", 0.8773, 0.6776, 0.9578], ["O", 0.9386, 0.5281, 0.7474], ["Si", 0.6325, 0.1625, 0.8648], ["Si", 0.1526, 0.8638, 0.6908], ["O", 0.0188, 0.1381, 0.8678], ["Y", 0.9914, 0.9095, 0.8611], ["O", 0.0071, 0.4945, 0.6616], ["Si", 0.0062, 0.1591, 0.9022], ["Y", 0.8182, 0.1079, 0.7221], ["Y", 0.4287, 0.9665, 0.7438], ["Si", 0.6082, 0.4415, 0.9387], ["O", 0.093, 0.5465, 0.8801], ["O", 0.8893, 0.5743, 0.9025], ["O", 0.3349, 0.0161, 0.9111], ["Y", 0.0073, 0.8897, 0.7504], ["O", 0.1478, 0.1689, 0.917], ["O", 0.6919, 0.2138, 0.702], ["O", 0.3965, 0.6389, 0.8909], ["O", 0.3245, 0.2228, 0.9607], ["O", 0.6894, 0.3458, 0.7821], ["Y", 0.14, 0.5261, 0.7497], ["Si", 0.8663, 0.6912, 0.923], ["Y", 0.8759, 0.4718, 0.7026], ["O", 0.2875, 0.8658, 0.7045], ["O", 0.6896, 0.5978, 0.9186], ["Y", 0.4926, 0.8027, 0.6836], ["O", 0.7991, 0.7149, 0.8506], ["O", 0.5387, 0.5037, 0.9616], ["Y", 0.497, 0.6131, 0.742], ["O", 0.4014, 0.1491, 0.7347], ["O", 0.1281, 0.8264, 0.6564], ["O", 0.5924, 0.9417, 0.7211], ["O", 0.8557, 0.7344, 0.7774], ["O", 0.1496, 0.012, 0.6967], ["Si", 0.2409, 0.2856, 0.9435], ["O", 0.273, 0.7699, 0.9208], ["Si", 0.2109, 0.7722, 0.793], ["O", 0.3035, 0.8154, 0.8228], ["O", 0.8758, 0.4941, 0.8467], ["O", 0.5257, 0.4383, 0.7564], ["Si", 0.9597, 0.1103, 0.792]]}, "definitions": "The barrier for holes is the channel's valence edge less the insulator's, and that for electrons is the insulator's conduction edge less the channel's. By our own rule, the glass's valence edge passes over one filled level for every 20 anions, which in oxides usually puts it 0.2 to 0.7 eV under the highest, and with nitrogen can put it further. Its conduction edge passes over up to as many empty levels that are spread over fewer than ten atoms.", "run_times": ["r²SCAN and HSE06 on the channel's crystal (4 atoms): 11 s on 16 vCPUs (Intel Xeon).", "melt, quench and vibrations of the glass with PET-MAD, 6 runs (108 atoms): 786 to 2,354 s each on 4 vCPUs (AMD EPYC, Intel Xeon).", "r²SCAN relaxation of the glass in the DFT code, 6 runs (108 atoms): 112 to 362 s each on 16 vCPUs (AMD EPYC, Intel Xeon).", "levels of the glass in the DFT code, once with HSE06 and twice with dielectric-dependent PBE0, 6 runs (108 atoms): 221 to 355 s each on 16 vCPUs (AMD EPYC, Intel Xeon).", "melt and quench of the insulator on the channel with PET-MAD, 10 runs (285 atoms): 1,086 to 1,793 s each on 16 vCPUs (AMD EPYC).", "r²SCAN relaxation of the stack in the DFT code, 10 runs (375 atoms): 290 to 603 s each on 16 vCPUs (AMD EPYC, Intel Xeon)."]}